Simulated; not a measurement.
{"formula": "TlCdVO4", "space_group": "P2_1/m", "property": "refractive index and optical absorption", "method": {"name": "r²SCAN+rVV10 by independent particles, moved to HSE06's gap, without excitons, local fields, phonons or spin–orbit coupling", "program": "dft", "known_error": "In our tests on 54 crystals with direct gaps over 1.2 eV, it missed the refractive index measured below the gap by 3% on average, while Abbe numbers were about a quarter too high, and absorption near the edge was often only half the measured."}, "notes": ["Local fields would lower the index and the absorption most for light polarised perpendicular to its layers. In our tests on four layered semiconductors, that index less the one within the layers was 0.2 to 0.6 too high, so a large birefringence may be half the real one, and a small one many times too small or of the wrong sign. If p, d or f levels of Tl form a band edge, spin–orbit coupling mixes them, which can brighten a weak or forbidden transition, though not one that parity forbids, and can shrink the spread between polarisations.", "The onsets share the error of HSE06's gap. In our tests on 25 oxides of early transition metals to which it gave 2 to 4 eV, HSE06 missed the measured gap, mostly an edge of absorption, by 0.4 eV on average, and was usually too wide.", "Coordinates of k are in the reciprocal axes of the conventional cell.", "The remaining notes are on the crystal's structure and ground state.", "In our tests on thirteen oxides of pentavalent V, the gap in r²SCAN was from 13% narrower than the measured one to 30% wider, and more often wider."], "values": {"refractive_index_at_long_wavelengths": 2.08, "electronic_permittivity": 4.34, "refractive_index_at_589_nm": 2.15, "refractive_index_at_589_nm_by_polarisation": {"along b": 2.09, "at 7° from a": 2.17, "nearly perpendicular to the ab plane": 2.19}, "birefringence_at_long_wavelengths": 0.092, "birefringence_at_589_nm": 0.1, "abbe_number": 21, "onset_of_direct_absorption_at_1_per_μm_eV": 4.31, "onset_above_band_gap_eV": 0.33, "onset_of_direct_absorption_at_10_per_μm_eV": 4.48, "direct_absorption_at_589_nm_per_μm": 0, "efficiency_of_an_ideal_solar_cell_0.5_μm_thick_by_direct_absorption_percent": 0.0}, "structure": {"cell": {"a": 5.814, "b": 5.771, "c": 7.215, "beta": 106.71}, "sites": [["Tl", "2e", 0.2248, 0.25, 0.4269], ["Cd", "2e", 0.3087, 0.25, 0.9397], ["V", "2e", 0.7733, 0.25, 0.8596], ["O", "2e", 0.9416, 0.25, 0.0905], ["O", "2e", 0.9579, 0.25, 0.7107], ["O", "4f", 0.4202, 0.5139, 0.1796]], "relaxed_in": "r²SCAN+rVV10", "starting_structure": "a calculated one from the Alexandria database"}, "ground_state": {"method": "r²SCAN+rVV10", "program": "dft", "energy_above_hull_meV_per_atom": 80, "magnetic_order": "none"}, "notes_on_the_results": {"notes": ["Every transition is moved up by 0.92 eV, which makes the least direct gap 4.30 eV, as in HSE06. The band gap in HSE06 is 3.98 eV, and without phonons nothing is absorbed between the two.", "The transition across r²SCAN+rVV10's least direct gap, at a point near k = (0.29, 0.03, −0.57), is weak: its Kane energy 2|p|²/m is 0.48 eV, as a mean over polarisations. The first transition at that point whose mean Kane energy is 1 eV or more lies 1.58 eV higher.", "Some polarisation reaches 1 per μm at 4.30 eV, and at 4.45 eV all of them do, a spread of 0.14 eV. The first polarisation lies at 12° from c and the last at 39° from a, 79° apart.", "Up to 11 eV, the mean ε₂, smoothed by 0.1 eV, has peaks of 6.8 at 6.8 eV and 6.0 at 7.9 eV."]}, "run_times": {"this_property": ["HSE06 single point with band energies (14 atoms, 24 k-points, bands at 8 k-points): 23 s on 16 vCPUs (Intel Xeon).", "r²SCAN+rVV10 single point with independent-particle optics (14 atoms, 72 k-points, 36-point k-mesh for the optics, 128 bands, k·p interpolation between the k-points): 28 s on 4 vCPUs (AMD EPYC).", "r²SCAN+rVV10 single point with independent-particle optics (14 atoms, 72 k-points, 1 k-point for the optics, 34 empty bands): 17 s on 4 vCPUs (AMD EPYC).", "Together these used 9.1 vCPU-minutes."]}}